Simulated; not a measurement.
{"formula": "W4BeB3", "space_group": "Pmm2", "property": "electric field gradients and quadrupole couplings", "method": {"name": "r²SCAN", "program": "dft", "known_error": "In our tests on 74 crystals, 83 quadrupole couplings of various elements lay typically 10% from the measured ones, and within 25% four times in five, though small ones can be far off."}, "notes": ["The gradients are for atoms at rest. Vzz is the tensor's principal value of largest size. A coupling is the size of eQVzz/h, for the isotope's tabulated quadrupole moment Q (Stone, IAEA, INDC(NDS)-0833, 2021). A site's number counts its element's sites in the structure's order.", "Spin–orbit coupling is left out, which can move the gradients at and beside W. In our tests it moved some heavy elements' by next to nothing, and Bi's in Bi₂Se₃ by over half.", "We haven't compared a gradient at W1, W2, W3 and W4 with measurement, so the known error doesn't cover it."], "structure": {"cell": {"a": 3.131, "b": 3.173, "c": 8.507}, "sites": [["W", "1a", 0, 0, 0], ["W", "1b", 0, 0.5, 0.4944], ["W", "1c", 0.5, 0, 0.2868], ["W", "1d", 0.5, 0.5, 0.7933], ["Be", "1a", 0, 0, 0.7078], ["B", "1b", 0, 0.5, 0.2042], ["B", "1c", 0.5, 0, 0.5775], ["B", "1d", 0.5, 0.5, 0.0819]], "relaxed_in": "r²SCAN", "starting_structure": "a calculated one from the Alexandria database"}, "values": {"sites": {"W1": {"Vzz_1e21_V_per_m2": -12.5, "asymmetry": 0.13}, "W2": {"Vzz_1e21_V_per_m2": -6.01, "asymmetry": 0.58}, "W3": {"Vzz_1e21_V_per_m2": -8.19, "asymmetry": 0.23}, "W4": {"Vzz_1e21_V_per_m2": 6.14, "asymmetry": 0.47}, "Be": {"Vzz_1e21_V_per_m2": -0.06, "asymmetry": 0.71, "isotope": "9Be", "quadrupole_coupling_size_MHz": 0.078, "highest_NQR_line_MHz": 0.042}, "B1": {"Vzz_1e21_V_per_m2": -0.25, "asymmetry": 0.28, "Vzz_axis": "along b", "isotope": "11B", "quadrupole_coupling_size_MHz": 0.245, "highest_NQR_line_MHz": 0.124}, "B2": {"Vzz_1e21_V_per_m2": 0.21, "asymmetry": 0.53, "Vzz_axis": "along c", "isotope": "11B", "quadrupole_coupling_size_MHz": 0.208, "highest_NQR_line_MHz": 0.109}, "B3": {"Vzz_1e21_V_per_m2": -0.24, "asymmetry": 0.5, "Vzz_axis": "along b", "isotope": "11B", "quadrupole_coupling_size_MHz": 0.231, "highest_NQR_line_MHz": 0.12}}}, "ground_state": {"method": "r²SCAN", "program": "dft", "energy_above_hull_meV_per_atom": 9, "magnetic_order": "none"}, "notes_on_the_results": {"notes": ["By Löwdin's projections, B1's p orbital along the axis of Vzz holds 0.94 electrons, and the two across it 0.87 each on average; B2's p orbital along the axis of Vzz holds 0.91 electrons, and the two across it 0.90 each on average; B3's p orbital along the axis of Vzz holds 0.93 electrons, and the two across it 0.87 each on average. These counts move charge from anions to cations, so they compare only between sites with like neighbours, and to about 0.03 electron. In our tests an imbalance of under 0.2 electron followed the gradient poorly.", "At W1, W2, W3, W4 and Be, a coarser mesh of k-points may change the gradient by up to a quarter, or by 0.04 × 10²¹ V/m² where it is small."]}, "run_times": {"this_property": ["r²SCAN single point with electric field gradients, 2 runs (8 atoms): 7 s (2,250 k-points) and 11 s (4,522 k-points) on 16 vCPUs (AMD EPYC).", "r²SCAN single point (8 atoms, 968 k-points): 14 s on 4 vCPUs (AMD EPYC).", "Together these used 5.7 vCPU-minutes."]}}